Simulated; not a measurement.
{"formula": "CsYCdTe3", "space_group": "Cmcm", "property": "lattice thermal conductivity", "of": {"temperature_K": 300}, "method": {"name": "the phonons' Boltzmann equation with three-phonon, four-phonon and isotope scattering, and wave-like tunnelling between branches, on forces from r²SCAN+rVV10", "program": "The DFT code, phono3py 4.13 and FourPhonon 1.3, with our own scripts for the force constants", "known_error": "In our test of r²SCAN near 300 K on 44 crystals that are bonded in three dimensions, it lay typically 13% above single crystals' measured values and 50% above polycrystals', and one in ten was off by a factor of 2."}, "notes": ["The crystal is taken as perfectly ordered, and any mixing of its elements on one kind of site, as in a solid solution, would usually lower the conductivity, and greatly if their masses differ widely.", "The conductivity is a mean over directions, for the perfect lattice as it is at 0 K, whether or not that survives to this temperature.", "The force constants were fitted to the forces in 118 randomly displaced supercells, with Born charges found by perturbation theory with r²SCAN.", "The strongest bonds set the cubic forces' share, which says little of a loosely held atom.", "The carriers' medians are weighted by the heat that each mode carries, and that of the free path needn't be the product of the other two. These medians follow whichever modes still carry the heat, so more scattering can raise them.", "The carriers' speed along a direction is only its part that way, and the figures that name no direction are of the mean.", "Branches are counted from the lowest at each wavevector.", "The phonons' mesh has 750 wavevectors, and a listed mode's share of the heat is that of all its equivalent wavevectors together. The modes nearest Γ also stand for the longer waves that the mesh misses, so their shares, and those of the lowest frequencies, depend on the mesh.", "Tunnelling between branches is in the conductivity, and is left out of the shares of the heat and of the medians.", "An element's sites are numbered in the order in which the structure lists them.", "Wavevectors q are in the reciprocal axes of the conventional cell. After ≡ comes the shortest equivalent one.", "The values leave out spin–orbit coupling.", "The remaining notes are on the crystal's structure and ground state.", "The gap in r²SCAN+rVV10 is typically 20 to 30% too narrow, by our tests.", "With spin–orbit coupling a gap in r²SCAN+rVV10 is usually too narrow, so it needn't be nearer the real one than the gap without."], "caution": "Some of these results are doubtful; see the notes after them.", "values": {"conductivity_W_per_m_K": 1.1, "conductivity_by_axis_W_per_m_K": {"a": 1.6, "b": 0.53, "c": 1.2}, "isotopically_pure_conductivity_W_per_m_K": 1.1, "conductivity_in_100_nm_grains_W_per_m_K": 0.89, "conductivity_by_axis_within_one_100_nm_grain_W_per_m_K": {"a": 1.2, "b": 0.43, "c": 1.0}, "frequency_below_which_heat_is_carried_in_100_nm_grains_cm-1": {"50%": 37, "90%": 131}, "percent_of_heat_by_the_lowest_three_branches_in_100_nm_grains": 45, "lattice_thermal_diffusivity_mm2_per_s": 1.0, "isochoric_heat_capacity_MJ_per_m3_K": 1.1, "heat_carriers": {"median_free_path_nm": 13, "median_speed_km_per_s": 1.3, "median_lifetime_ps": 11, "percent_of_heat_capacity_that_carries_half_the_heat": 2.9}, "heat_carriers_along_the_best_direction": {"median_speed_km_per_s": 1.1, "median_lifetime_ps": 11, "percent_of_heat_capacity_that_carries_half_the_heat": 1.6}, "heat_carriers_along_the_worst_direction": {"median_speed_km_per_s": 0.73, "median_lifetime_ps": 13, "percent_of_heat_capacity_that_carries_half_the_heat": 0.88}, "frequency_below_which_heat_is_carried_cm-1": {"50%": 33, "90%": 105}, "percent_of_heat_by_frequency_cm-1": {"0 to 20": 26, "20 to 40": 36, "40 to 60": 16, "60 to 80": 9, "80 to 100": 3, "100 to 120": 1, "120 to 140": 2, "140 to 160": 6, "over 160": 1}, "percent_of_heat_by_branch": {"1": 16, "2": 17, "3": 20, "4": 7, "5": 6, "6": 3, "7 to 36": 31}, "modes_that_carry_the_most_heat": [{"branch": 3, "at": "q = (1/15, 0, 0)", "equivalent_wavevectors": 2, "frequency_cm-1": 15, "speed_km_per_s": 3.0, "lifetime_ps": 100, "percent_of_heat": 4.2}, {"branch": 2, "at": "q = (1/15, 0, 1/5)", "equivalent_wavevectors": 4, "frequency_cm-1": 15, "speed_km_per_s": 1.9, "lifetime_ps": 48, "percent_of_heat": 1.4}, {"branch": 3, "at": "q = (1/15, 0, 1/5)", "equivalent_wavevectors": 4, "frequency_cm-1": 23, "speed_km_per_s": 2.7, "lifetime_ps": 22, "percent_of_heat": 1.3}, {"branch": 3, "at": "q = (1/15, 1/5, 0)", "equivalent_wavevectors": 4, "frequency_cm-1": 18, "speed_km_per_s": 2.8, "lifetime_ps": 22, "percent_of_heat": 1.3}, {"branch": 2, "at": "q = (1/15, 1/5, 1/5)", "equivalent_wavevectors": 8, "frequency_cm-1": 16, "speed_km_per_s": 1.8, "lifetime_ps": 27, "percent_of_heat": 1.3}, {"branch": 3, "at": "q = (1/15, 1/5, 1/5)", "equivalent_wavevectors": 8, "frequency_cm-1": 24, "speed_km_per_s": 2.6, "lifetime_ps": 13, "percent_of_heat": 1.3}, {"branch": 3, "at": "q = (0, 1/5, 0)", "equivalent_wavevectors": 2, "frequency_cm-1": 9, "speed_km_per_s": 2.2, "lifetime_ps": 76, "percent_of_heat": 1.2}, {"branch": 2, "at": "q = (0, 0, 1/5)", "equivalent_wavevectors": 2, "frequency_cm-1": 10, "speed_km_per_s": 1.8, "lifetime_ps": 70, "percent_of_heat": 1.2}], "heat_capacity_weighted_anharmonic_linewidth_percent_of_frequency": 2.2, "cubic_forces_at_classical_thermal_displacements_percent_of_harmonic": 22, "four_phonon_percent_of_heat_carrying_phonons_scattering": 13, "tunnelling_percent_of_conductivity": 7}, "structure": {"cell": {"a": 4.499, "b": 16.714, "c": 11.791}, "sites": [["Cs", "4c", 0, 0.2514, 0.25], ["Y", "4a", 0, 0, 0], ["Cd", "4c", 0, 0.5411, 0.25], ["Te", "4c", 0, 0.9358, 0.25], ["Te", "8f", 0, 0.3751, 0.5455]], "relaxed_in": "r²SCAN+rVV10", "starting_structure": "a calculated one, made by putting other elements into a structure from the Materials Project or the Crystallography Open Database and relaxing it with the learned potential PET-OMat"}, "ground_state": {"method": "r²SCAN+rVV10", "program": "dft", "energy_above_hull_meV_per_atom": 0, "magnetic_order": "none"}, "notes_on_the_results": {"notes": ["The conductivity would be 16% higher without four-phonon scattering, and 1% lower in the relaxation-time approximation.", "Our own correction for the longest sound waves, which phono3py's mesh samples poorly, gives 8% of the conductivity.", "The grains' walls are taken to scatter every phonon. The conductivity in grains includes 0.08 W/(m K) of tunnelling, which was calculated again with the walls' scattering added to the modes' widths. The values by axis within one grain include tunnelling.", "Tunnelling isn't calculated again for the mean values without four-phonon scattering and with one isotope of each element, but is held at 0.08 W/(m K).", "By the fitted force constants, the lowest optical mode at Γ is 32 cm⁻¹, with 49% of its kinetic energy on Te (36% on Te2 and 13% on Te1), 31% on Cs and 18% on Y; and the lowest mode of the waves that double the cell, at the zone-boundary point q = (1, 0, 0) ≡ (0, 1, 0), is 18 cm⁻¹, moving the atoms mostly along c, with 61% of its kinetic energy on Te (34% on Te2 and 27% on Te1), 18% on Y and 18% on Cd. Under 40 cm⁻¹ the fit can be off by tens of cm⁻¹, and can hide a weak instability. A mode can be low because its atoms are heavy, so these shares needn't show which atom is held most loosely.", "A separate calculation of its harmonic spectrum, by frozen waves, found no imaginary mode at its own wavevectors."]}, "run_times": {"this_property": ["Drawing of randomly displaced supercells: 1 s on 4 vCPUs (Intel Xeon).", "r²SCAN+rVV10 single point, 122 runs: from 13 s (36 atoms, 2×2×2 k-mesh) to 63 s (60 atoms, 2×2×2 k-mesh) on 16 vCPUs (Intel Xeon), summing to 56 min.", "r²SCAN DFPT permittivity and Born charges with their ground state (12 atoms, 48 k-points, 216-point k-mesh for the density and further k-points of its own for the field's response): 2.4 min on 16 vCPUs (Intel Xeon).", "phono3py and FourPhonon, phonon Boltzmann transport with three-phonon scattering and randomly sampled four-phonon processes, after a fit of force constants to given forces (12 atoms, 750 three-phonon q-points): 4.3 min on 16 vCPUs (Intel Xeon).", "Together these used 17 vCPU-hours."]}}